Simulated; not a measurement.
{"formula": "Hf2Rh3Al9", "space_group": "C2/c", "property": "orbital make-up of the electronic states", "method": {"name": "r²SCAN, with Löwdin's projections of the states", "program": "our DFT code", "known_error": "In our tests on 61 crystals, our DFT code and VASP agreed within 0.05 eV on a centre and 1 point on a share nine times in ten, but another choice of orbitals often changes a share by 10 to 60% of itself, and typically moves a centre by 0.1 eV, or by 0.3 for an early metal's d and 0.7 for a metal's p."}, "notes": ["Our DFT code projects the states on free atoms' orbitals, made orthogonal by Löwdin's method, and our own script averages over energy, so counts and shares are approximate.", "A shell's centre is the mean energy of the middle 80% of its filled states, over all its element's atoms, and its marks are the means around their 10% and 90% points. Its count includes its share of the bonds, so a formally empty shell has one too.", "Energies are from the Fermi level, and states are counted down to −12 eV, or −17 for Hf 5d and Al 3p. A shell may have gaps between its marks, so its centre is a mean and needn't be a level. Weight in a distant band can pull a mark far out, and the centre too.", "Densities of states are of both spins, and are converged to about 5%, except beside narrow peaks and in dips. Those at the Fermi level are averaged over about 0.1 eV, so beside a steep edge they take in its tail.", "The rest of the states lies in shells that aren't named, such as most elements' outer s, or in no orbital, as between the atoms. Most metals' empty p shells aren't projected on, so their neighbours' counts and shares take in part of that weight.", "These states are calculated without spin–orbit coupling, which would split Hf 5d."], "values": {"filled_shells": {"Hf 5d": {"electrons_per_atom": 3.2, "centre_eV": -2.71, "lower_mark_eV": -6.3, "upper_mark_eV": -0.8}, "Rh 4d": {"electrons_per_atom": 8.5, "centre_eV": -3.78, "lower_mark_eV": -5.6, "upper_mark_eV": -2.0}, "Al 3p": {"electrons_per_atom": 2.2, "centre_eV": -4.24, "lower_mark_eV": -8.3, "upper_mark_eV": -1.3}}, "states_at_the_fermi_level_per_eV_per_atom": 0.11, "mean_states_per_eV_per_atom_in_ranges_from_the_fermi_level": {"−1.5 to 0 eV": 0.28, "−0.3 to 0 eV": 0.098, "0 to 0.3 eV": 0.25, "0 to 1.5 eV": 0.46}, "shares_at_the_fermi_level_percent": {"Hf 5d": 45, "Al 3p": 25, "Rh 4d": 16, "the rest": 13}, "states_at_the_fermi_level_per_eV_per_atom_of_its_element": {"Hf 5d": 0.36, "Rh 4d": 0.085, "Al 3p": 0.044}}, "structure": {"cell": {"a": 12.854, "b": 7.398, "c": 10.084, "beta": 114.98}, "sites": [["Hf", "8f", 0.1697, 0.0837, 0.2498], ["Rh", "4c", 0.25, 0.25, 0], ["Rh", "8f", 0.0868, 0.2399, 0.5001], ["Al", "4e", 0, 0.3631, 0.25], ["Al", "8f", 0.0579, 0.0802, 0.9229], ["Al", "8f", 0.1038, 0.4146, 0.0596], ["Al", "8f", 0.1071, 0.3113, 0.7477], ["Al", "8f", 0.2257, 0.4153, 0.4248]], "relaxed_in": "r²SCAN", "starting_structure": "a calculated one from the Alexandria database"}, "ground_state": {"method": "r²SCAN", "program": "our DFT code", "energy_above_hull_meV_per_atom": 0, "magnetic_order": "none"}, "notes_on_the_results": {"notes": ["Within 1.5 eV of the Fermi level the density of states, per eV and atom and averaged over about 0.1 eV, is highest (0.65) at +1.00 eV. Within 1.5 eV of the Fermi level it is lowest (0.097) at −0.20 eV."]}, "run_times": {"this_property": ["Our DFT code, r²SCAN single point with density of states (28 atoms, 144 k-points, 968-point k-mesh for the density of states): 4.5 min on 16 vCPUs (Intel Xeon)."]}}